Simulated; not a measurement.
{"formula": "CaGa8", "space_group": "I4/mmm", "property": "electric field gradients and quadrupole couplings", "method": {"name": "r²SCAN", "program": "dft", "known_error": "In our tests on 74 crystals, 83 quadrupole couplings of various elements lay typically 10% from the measured ones, and within 25% four times in five, though small ones can be far off."}, "notes": ["The gradients are for atoms at rest. Vzz is the tensor's principal value of largest size. A coupling is the size of eQVzz/h, for the isotope's tabulated quadrupole moment Q (Stone, IAEA, INDC(NDS)-0833, 2021). A site's number counts its element's sites in the structure's order."], "caution": "Some of these results are doubtful; see the notes after them.", "values": {"sites": {"Ca": {"Vzz_1e21_V_per_m2": 0.01}, "Ga1": {"Vzz_1e21_V_per_m2": 2.87, "asymmetry": 0.09, "Vzz_axis": "at right angles to c", "isotope": "69Ga", "quadrupole_coupling_size_MHz": 11.9, "highest_NQR_line_MHz": 5.94}, "Ga2": {"Vzz_1e21_V_per_m2": -3.02, "asymmetry": 0.93, "Vzz_axis": "at right angles to c (towards a neighbouring Ga)", "isotope": "69Ga", "quadrupole_coupling_size_MHz": 12.5, "highest_NQR_line_MHz": 7.1}}}, "structure": {"cell": {"a": 8.92, "c": 4.327}, "sites": [["Ca", "2a", 0, 0, 0], ["Ga", "8h", 0.3167, 0.3167, 0], ["Ga", "8i", 0.3485, 0, 0]], "relaxed_in": "r²SCAN", "starting_structure": "a guess, made by putting other elements into a known structure and scaling its cell"}, "ground_state": {"method": "r²SCAN", "program": "dft", "energy_above_hull_meV_per_atom": 172, "magnetic_order": "none"}, "notes_on_the_results": {"notes": ["By Löwdin's projections, Ga1's p orbital along the axis of Vzz holds 0.55 electrons, and the two across it 0.64 each on average; Ga2's p orbital along the axis of Vzz holds 0.68 electrons, and the two across it 0.59 each on average. These counts move charge from anions to cations, so they compare only between sites with like neighbours, and to about 0.03 electron. In our tests an imbalance of under 0.2 electron followed the gradient poorly.", "At Ca, a coarser mesh of k-points may change the gradient by up to a quarter, or by 0.04 × 10²¹ V/m² where it is small.", "At Ca the asymmetry comes out as 0.00, and 43Ca's coupling and highest NQR line as 0.0076 and 0.0016 MHz. Only Vzz is given as a value, and it shows only that the gradient is near zero, since in a metal so small a one may be mostly the k-mesh's noise.", "Where the asymmetry is near 1, Vzz's sign and axis say little."]}, "run_times": {"this_property": ["r²SCAN single point with electric field gradients (9 atoms, 2,187 k-points): 13 s on 16 vCPUs (AMD EPYC).", "r²SCAN single point with electric field gradients (9 atoms, 1,029 k-points): 26 s on 4 vCPUs (AMD EPYC).", "r²SCAN single point (9 atoms, 648 k-points): 27 s on 4 vCPUs (AMD EPYC).", "Together these used 7.0 vCPU-minutes."]}}